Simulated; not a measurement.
{"formula": "BaCrV2O8", "space_group": "P-3m1", "property": "magnetic ground state among collinear orders", "method": {"name": "r²SCAN+U (U = 1 eV on Cr and 1 eV on V)", "program": "dft", "known_error": "On oxides and halides with a U in our tests, it told rightly whether a magnet has a net moment or is an antiferromagnet in 158 of 184, missed measured ordered moments by 0.3 μB on average, and gave an order to 10 of 11 that really have none. Its competing phases and elements may have used one too. Put on one zero, their energies agreed within 0.13 meV per atom in nine of ten, but about one magnetic run in fifty ended in another state."}, "notes": ["The moments are spins alone, and a site's is that within a sphere whose radius is about 0.4 of its atom's shortest bond.", "The nearest spins form triangles, whose three spins can't all be opposed. So a non-collinear order, which this search leaves out, may be lower."], "caution": "Some of these results are doubtful; see the notes after them.", "structure": {"cell": {"a": 5.452, "c": 7.039}, "sites": [["Ba", "1a", 0, 0, 0], ["Cr", "1b", 0, 0, 0.5], ["V", "2d", "1/3", "2/3", 0.2662], ["O", "2d", "1/3", "2/3", 0.032], ["O", "6i", 0.1588, 0.8412, 0.3379]], "relaxed_in": "r²SCAN+U (U = 1 eV on Cr and 1 eV on V)", "starting_structure": "a calculated one from the Alexandria database"}, "values": {"magnetic_order": "antiferromagnetic", "kind_of_order_is_decided_in_this_method": true, "net_moment_μB_per_formula_unit": 0.0, "site_moments_μB": {"Cr": [1.66, -1.66]}, "list_of_orders": [{"order": "the ground state's order (spins opposed in 2/3 of the Cr–Cr pairs at 5.45 Å and all at 7.04 Å)", "energy_meV_per_magnetic_atom": -3.9}, {"order": "spins opposed in 2/3 of the Cr–Cr pairs at 5.45 Å and none at 7.04 Å", "energy_meV_per_magnetic_atom": -3.4}, {"order": "spins opposed in none of the Cr–Cr pairs at 5.45 Å and all at 7.04 Å", "energy_meV_per_magnetic_atom": -0.4}, {"order": "parallel spins", "energy_meV_per_magnetic_atom": 0}]}, "ground_state": {"method": "r²SCAN+U", "program": "dft", "energy_above_hull_meV_per_atom": 53}, "notes_on_the_results": {"notes": ["By their coarse meshes of k-points, the list's energies can be several meV off.", "Spins are opposed in 2/3 of the Cr–Cr pairs at 5.45 Å and in all at 7.04 Å. The spins form alternating (011) layers, 3.9 Å apart.", "This is the lowest state found from five collinear starts. The list's distances and energies, per Cr, are from rougher runs with fewer k-points, on the structure relaxed from parallel spins. With the full k-points, and relaxed only where that promised a gain, this state lies 3.9 meV per Cr below parallel spins. Relaxing this order promised next to no gain, so its structure is the one to which the parallel start relaxed. The list leaves out the state without moments, which lies at +1559.", "The electrons with a U may settle in several states, and this is the lowest that a search found in this cell. A run that starts from free atoms' orbitals, with high parallel spins, ends instead in a metal. That lies 6 meV per atom above the lowest state that a search of the orbitals finds, with both on a starting guess that a learned potential had relaxed and DFT hadn't.", "In our tests on oxides of tetravalent or pentavalent Cr, so narrow a gap in r²SCAN with a U was typically a quarter of HSE06's. So it may be several times too narrow, though the only one that we could set against measurement was too wide."]}}